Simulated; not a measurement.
{"formula": "CrZnAl2", "space_group": "P4/mmm", "property": "magnetocrystalline anisotropy and orbital moments", "method": {"name": "r²SCAN with spin–orbit coupling, in the projected form, by second variation, summed by tetrahedra", "program": "dft", "known_error": "On 20 ferromagnetic metals in our tests, given their measured structures and orders, it had the measured easy direction for 16 and the anisotropy constant within a factor of two for 10, but another order can reverse its sign. r²SCAN has no unique form for spins that can tilt. On 60 random magnets with small cells, in the DFT code but with smearing, older PAW data and coarser k-meshes, the spin–orbit part in its multicollinear form, which we trust less, differed from the projected form's by a median of 21%, and had the other sign for 6. In the projected form, second variation came within 10% of self-consistent runs for 56 of the 58 of those that had both."}, "notes": ["The anisotropy is for 0 K, and includes the dipolar energy. We haven't tested the orbital moments against measurements.", "The remaining notes are on the crystal's structure and ground state.", "r²SCAN puts the magnetic metals Cr, Fe and Co too low in energy beside many of their compounds, so one that has been made can seem unstable, most of all where that element is among its competing phases.", "r²SCAN can give a metal moments that are too large, or that the real one lacks, and can choose the wrong order."], "values": {"anisotropy_constant_MJ_per_m3": -0.059, "anisotropy_energy_meV_per_magnetic_atom": -0.021, "easy_plane_at_right_angles_to": "c", "direction_is_clear_of_the_k_point_error": true, "field_that_turns_it_out_of_the_plane_T": 0.25, "spin_magnetisation_T": 0.59, "orbital_moments_μB": {"spins along c": {"Cr": -0.01}, "spins along a": {"Cr": -0.009}}}, "structure": {"cell": {"a": 3.906, "c": 3.788}, "sites": [["Cr", "1a", 0, 0, 0], ["Zn", "1c", 0.5, 0.5, 0], ["Al", "2e", 0, 0.5, 0.5]], "relaxed_in": "r²SCAN", "starting_structure": "a calculated one from the Alexandria database"}, "ground_state": {"method": "r²SCAN", "program": "dft", "energy_above_hull_meV_per_atom": 31, "magnetic_order": "ferromagnetic"}, "notes_on_the_results": {"notes": ["Spin–orbit coupling is added to the collinear state by second variation. In r²SCAN the spin moments within atomic spheres are Cr 3.00, Zn −0.05, Al −0.08 μB.", "The spins lie in the plane at right angles to c. Along c they cost 0.0212 meV per magnetic atom more, so K = −0.059 MJ/m³, to within about 0.017 from the k-points and how they are summed.", "In meV per magnetic atom, the energy along a less that along c is made of −0.0222 from spin–orbit coupling in second variation with smearing, −0.0007 from removing the smearing and +0.0017 from the dipolar fields between the atoms (without a sample's shape). Half the change in each element's spin–orbit energy is Cr −0.0097, Zn −0.0176, Al +0.0052. That splits what two elements cause together equally between them, and would add up to the first part if second order were exact.", "Orbital moments are means over a site's atoms, projected on orthogonalised (Löwdin) atomic orbitals, in second variation, and positive where parallel to the atom's spin.", "As a magnet it has no easy axis, and so no magnetic hardness.", "The dipolar part is summed over the spin density of the run without spin–orbit coupling. It leaves out each atom's field on itself, taking an atom to be all the points that lie nearest to it. With touching spheres as the atoms, it would be +0.0014 meV per magnetic atom, in place of +0.0017.", "In its projected form, r²SCAN sees the spin density only along the direction that is being tested, so a tilt of the spins away from that direction has no exchange field.", "The finest k-mesh has 5,488 points. The directions' energies are summed on it by tetrahedra, which have no smearing but converge more slowly with the k-mesh. The density, the spin and orbital moments and the elements' shares have a Gaussian smearing of 0.1 eV. The PAW data and the cutoff, of 528 eV, are the defaults of the DFT code."]}, "run_times": {"this_property": ["r²SCAN single point (4 atoms, 686 k-points, spin-polarised): 8 s on 4 vCPUs (Intel Xeon).", "NumPy and SciPy, dipolar sum over the spin density: 1 s on 4 vCPUs (Intel Xeon).", "r²SCAN single point with force-theorem magnetic anisotropy, continued from the converged state (4 atoms, 686 k-points, 5,488-point k-mesh for the non-self-consistent bands, spin-polarised): 50 s on 4 vCPUs (Intel Xeon).", "Together these used 3.9 vCPU-minutes."]}}